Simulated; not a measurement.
{"formula": "Cu8Au4Ga", "space_group": "Pmm2", "property": "electric field gradients and quadrupole couplings", "method": {"name": "r²SCAN", "program": "dft", "known_error": "In our tests on 74 crystals, 83 quadrupole couplings of various elements lay typically 10% from the measured ones, and within 25% four times in five, though small ones can be far off."}, "notes": ["Spin–orbit coupling is left out, which can move the gradients at and beside Au. In our tests it moved some heavy elements' by next to nothing, and Bi's in Bi₂Se₃ by over half."], "caution": "Some of these results are doubtful; see the notes after them.", "structure": {"cell": {"a": 3.572, "b": 3.754, "c": 13.677}, "sites": [["Cu", "1a", 0, 0, 0], ["Cu", "1a", 0, 0, 0.2679], ["Cu", "1b", 0, 0.5, 0.411], ["Cu", "1b", 0, 0.5, 0.7086], ["Cu", "1c", 0.5, 0, 0.135], ["Cu", "1c", 0.5, 0, 0.7059], ["Cu", "1d", 0.5, 0.5, 0.2701], ["Cu", "1d", 0.5, 0.5, 0.5635], ["Au", "1a", 0, 0, 0.5669], ["Au", "1b", 0, 0.5, 0.1263], ["Au", "1c", 0.5, 0, 0.408], ["Au", "1d", 0.5, 0.5, 0.9172], ["Ga", "1a", 0, 0, 0.8312]], "relaxed_in": "r²SCAN", "starting_structure": "a calculated one from the Alexandria database"}, "values": {"sites": null}, "ground_state": {"method": "r²SCAN", "program": "dft", "energy_above_hull_meV_per_atom": 88, "magnetic_order": "none"}, "notes_on_the_results": {"notes": ["The gradients are for atoms at rest. Vzz is the tensor's principal value of largest size, in 10²¹ V/m², and η its asymmetry. C_Q is the size of eQVzz/h, for ¹⁹⁷Au, which has spin 3/2 and Q = +547 mb (Stone, IAEA, INDC(NDS)-0833, 2021). A site's number counts its element's sites in the structure's order. None is given as a value, since a gradient at Au didn't settle.", "At Au1, Vzz = +2.57 along b and η = 0.88, so ¹⁹⁷Au has C_Q = 34.0 MHz and its NQR line at 19.1 MHz. A coarser mesh of k-points changes it by 17%.", "At Au2, Vzz = −15.3 along b and η = 0.18, so ¹⁹⁷Au has C_Q = 203 MHz and its NQR line at 102 MHz.", "At Au3, Vzz = −4.72 along c and η = 0.24, so ¹⁹⁷Au has C_Q = 62.4 MHz and its NQR line at 31.5 MHz. A coarser mesh of k-points changes it by 19%.", "The gradient at Au4 didn't settle, since its Vzz of about +2.60 changes by 0.92 on a coarser mesh of k-points.", "By Löwdin's projections, Au1's d orbitals hold 9.74 electrons, and dxy + dx²−y² − (dxz + dyz)/2 − dz² is −0.01, with z along the axis of Vzz; Au2's d orbitals hold 9.75 electrons, and dxy + dx²−y² − (dxz + dyz)/2 − dz² is +0.03, with z along the axis of Vzz; Au3's d orbitals hold 9.75 electrons, and dxy + dx²−y² − (dxz + dyz)/2 − dz² is +0.01, with z along the axis of Vzz. These counts move charge from anions to cations, so they compare only between sites with like neighbours, and to about 0.03 electron. A positive imbalance makes Vzz more positive, but uneven p orbitals, which aren't counted, often outweigh it.", "Vzz at other sites: Cu1 +0.93, Cu2 +1.15, Cu3 +1.32, Cu4 +0.48 (with η = 0.98, so of unsure sign), Cu5 +2.62, Cu6 +0.23, Cu7 −1.10 (with η = 0.99, so of unsure sign), Cu8 +1.60, Ga −7.82. Vzz at Cu4 and Cu6 is unsure, since it changes much with the k-points.", "At another element's site that isn't called unsure, a coarser mesh of k-points may change the gradient by up to a quarter, or by 0.04 × 10²¹ V/m² where it is small."]}, "run_times": {"this_property": ["r²SCAN single point with electric field gradients, 2 runs (13 atoms, 800 eV cutoff): 84 s (462 k-points) and 4.8 min (972 k-points) on 16 vCPUs (Intel Xeon).", "r²SCAN single point (13 atoms, 504 k-points): 24 s on 16 vCPUs (AMD EPYC).", "Together these used 1.8 vCPU-hours."]}}